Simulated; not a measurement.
{"formula": "MnC4H4O4·4H2O", "space_group": "P-1", "property": "infrared spectrum", "method": {"name": "r²SCAN+U+rVV10 (U = 1.7 eV on Mn), from the harmonic vibrations at Γ and the Born charges, with those charges from Berry phases, and with the electronic permittivity in HSE06", "program": "dft", "known_error": "In our tests of r²SCAN on 200 measured infrared and Raman lines of 41 crystals, half of the frequencies were within 1.6% and nine in ten within 7%, soft ones worst, but no intensity was compared with a measurement; none of those tests was on a magnet."}, "notes": ["In our tests HSE06's electronic permittivity was 5% below the measured one in MnO, and 7 to 25% below PBEsol+U's in four oxides.", "By symmetry, the optical modes are 36Ag, seen in Raman spectra alone; and 36Au, seen in infrared spectra alone.", "Only a few kinds of bond are examined in naming a mode's motion, so it may also stretch others.", "The lines are at their harmonic, transverse frequencies. Stability away from Γ wasn't calculated. Intensities are areas, averaged over directions and for a mole of the formula as it's written. A relative one has the largest as 100, and is null where symmetry forbids the line. Only the main shares of the kinetic energy are given.", "Harmonic stretches of bonds to H lie several per cent above the real ones.", "The remaining notes are on the crystal's structure and ground state.", "In our tests on oxides of divalent Mn or Ni, the gap in r²SCAN with a U was mostly too narrow, by up to 1.8 eV.", "r²SCAN+U+rVV10 can choose the wrong magnetic order, or give one to a crystal that really has none."], "caution": "Some of these results are doubtful; see the notes after them.", "values": {"infrared_active_lines": 36, "strongest_line_cm-1": 3427, "its_intensity_km_per_mol": 4172, "total_intensity_km_per_mol": 20216, "highest_polar_longitudinal_frequency_cm-1": 3523, "lines": [{"frequency_cm-1": 72, "symmetry": "Au", "relative_intensity": 0, "raman_active": false, "kinetic_energy": "O 68%, Mn 17%"}, {"frequency_cm-1": 86, "symmetry": "Ag", "relative_intensity": null, "raman_active": true, "kinetic_energy": "O 85%", "motion": "turns C₄H₄O₄ groups"}, {"frequency_cm-1": 92, "symmetry": "Ag", "relative_intensity": null, "raman_active": true, "kinetic_energy": "O 83%", "motion": "shifts H₂O groups"}, {"frequency_cm-1": 109, "symmetry": "Au", "relative_intensity": 0, "raman_active": false, "kinetic_energy": "O 75%"}, {"frequency_cm-1": 122, "symmetry": "Ag", "relative_intensity": null, "raman_active": true, "kinetic_energy": "O 81%", "motion": "shifts H₂O groups"}, {"frequency_cm-1": 128, "symmetry": "Au", "relative_intensity": 0, "raman_active": false, "kinetic_energy": "O 56%, Mn 24%"}, {"frequency_cm-1": 139, "symmetry": "Au", "relative_intensity": 0, "raman_active": false, "kinetic_energy": "C 46%, O 27%", "motion": "bends C₄H₄O₄ groups"}, {"frequency_cm-1": 140, "symmetry": "Ag", "relative_intensity": null, "raman_active": true, "kinetic_energy": "O 87%", "motion": "shifts H₂O groups"}, {"frequency_cm-1": 154, "symmetry": "Au", "relative_intensity": 3, "raman_active": false, "kinetic_energy": "O 63%, Mn 24%"}, {"frequency_cm-1": 165, "symmetry": "Au", "relative_intensity": 3, "raman_active": false, "kinetic_energy": "Mn 39%, O 39%, C 16%"}, {"frequency_cm-1": 169, "symmetry": "Ag", "relative_intensity": null, "raman_active": true, "kinetic_energy": "H 35%, O 33%, C 32%"}, {"frequency_cm-1": 188, "symmetry": "Ag", "relative_intensity": null, "raman_active": true, "kinetic_energy": "O 84%", "motion": "shifts H₂O groups"}, {"frequency_cm-1": 195, "symmetry": "Au", "relative_intensity": 4, "raman_active": false, "kinetic_energy": "O 81%"}, {"frequency_cm-1": 223, "symmetry": "Ag", "relative_intensity": null, "raman_active": true, "kinetic_energy": "O 87%"}, {"frequency_cm-1": 226, "symmetry": "Au", "relative_intensity": 0, "raman_active": false, "kinetic_energy": "O 63%, C 18%"}, {"frequency_cm-1": 253, "symmetry": "Ag", "relative_intensity": null, "raman_active": true, "kinetic_energy": "O 87%", "motion": "shifts H₂O groups"}, {"frequency_cm-1": 262, "symmetry": "Au", "relative_intensity": 2, "raman_active": false, "kinetic_energy": "O 46%, Mn 41%", "motion": "stretches Mn–O"}, {"frequency_cm-1": 293, "symmetry": "Ag", "relative_intensity": null, "raman_active": true, "kinetic_energy": "O 85%"}, {"frequency_cm-1": 302, "symmetry": "Au", "relative_intensity": 2, "raman_active": false, "kinetic_energy": "O 83%"}, {"frequency_cm-1": 319, "symmetry": "Ag", "relative_intensity": null, "raman_active": true, "kinetic_energy": "O 79%"}, {"frequency_cm-1": 356, "symmetry": "Au", "relative_intensity": 0, "raman_active": false, "kinetic_energy": "O 73%, Mn 17%", "motion": "shifts H₂O groups"}, {"frequency_cm-1": 417, "symmetry": "Au", "relative_intensity": 1, "raman_active": false, "kinetic_energy": "O 66%, Mn 17%", "motion": "shifts H₂O groups"}, {"frequency_cm-1": 423, "symmetry": "Ag", "relative_intensity": null, "raman_active": true, "kinetic_energy": "O 84%", "motion": "shifts H₂O groups"}, {"frequency_cm-1": 444, "symmetry": "Ag", "relative_intensity": null, "raman_active": true, "kinetic_energy": "O 82%", "motion": "bends C₄H₄O₄ groups"}, {"frequency_cm-1": 568, "symmetry": "Au", "relative_intensity": 1, "raman_active": false, "kinetic_energy": "H 38%, C 33%, O 28%", "motion": "bends C₄H₄O₄ groups"}, {"frequency_cm-1": 574, "symmetry": "Au", "relative_intensity": 2, "raman_active": false, "kinetic_energy": "H 66%, C 22%", "motion": "bends C₄H₄O₄ groups"}, {"frequency_cm-1": 592, "symmetry": "Ag", "relative_intensity": null, "raman_active": true, "kinetic_energy": "C 44%, H 39%, O 17%", "motion": "bends C₄H₄O₄ groups"}, {"frequency_cm-1": 598, "symmetry": "Au", "relative_intensity": 2, "raman_active": false, "kinetic_energy": "H 63%, O 22%", "motion": "turns H₂O groups"}, {"frequency_cm-1": 599, "symmetry": "Ag", "relative_intensity": null, "raman_active": true, "kinetic_energy": "H 85%", "motion": "turns H₂O groups"}, {"frequency_cm-1": 623, "symmetry": "Au", "relative_intensity": 3, "raman_active": false, "kinetic_energy": "H 88%", "motion": "turns H₂O groups"}, {"frequency_cm-1": 665, "symmetry": "Au", "relative_intensity": 5, "raman_active": false, "kinetic_energy": "O 44%, H 32%, C 23%", "motion": "bends C₄H₄O₄ groups"}, {"frequency_cm-1": 674, "symmetry": "Ag", "relative_intensity": null, "raman_active": true, "kinetic_energy": "H 92%", "motion": "turns H₂O groups"}, {"frequency_cm-1": 704, "symmetry": "Au", "relative_intensity": 1, "raman_active": false, "kinetic_energy": "H 81%", "motion": "turns H₂O groups"}, {"frequency_cm-1": 709, "symmetry": "Ag", "relative_intensity": null, "raman_active": true, "kinetic_energy": "H 76%, O 16%", "motion": "turns H₂O groups"}, {"frequency_cm-1": 724, "symmetry": "Au", "relative_intensity": 9, "raman_active": false, "kinetic_energy": "H 91%", "motion": "turns H₂O groups"}, {"frequency_cm-1": 747, "symmetry": "Ag", "relative_intensity": null, "raman_active": true, "kinetic_energy": "H 86%", "motion": "turns H₂O groups"}, {"frequency_cm-1": 763, "symmetry": "Ag", "relative_intensity": null, "raman_active": true, "kinetic_energy": "H 66%, O 20%", "motion": "turns H₂O groups"}, {"frequency_cm-1": 766, "symmetry": "Ag", "relative_intensity": null, "raman_active": true, "kinetic_energy": "H 86%", "motion": "turns H₂O groups"}, {"frequency_cm-1": 807, "symmetry": "Au", "relative_intensity": 7, "raman_active": false, "kinetic_energy": "H 84%", "motion": "turns H₂O groups"}, {"frequency_cm-1": 823, "symmetry": "Au", "relative_intensity": 6, "raman_active": false, "kinetic_energy": "H 81%, C 17%"}, {"frequency_cm-1": 835, "symmetry": "Ag", "relative_intensity": null, "raman_active": true, "kinetic_energy": "H 85%", "motion": "turns H₂O groups"}, {"frequency_cm-1": 837, "symmetry": "Au", "relative_intensity": 8, "raman_active": false, "kinetic_energy": "H 74%, C 19%", "motion": "turns H₂O groups"}, {"frequency_cm-1": 953, "symmetry": "Au", "relative_intensity": 0, "raman_active": false, "kinetic_energy": "O 53%, C 35%", "motion": "stretches C–C"}, {"frequency_cm-1": 966, "symmetry": "Ag", "relative_intensity": null, "raman_active": true, "kinetic_energy": "O 43%, C 41%, H 16%", "motion": "stretches C–C"}, {"frequency_cm-1": 1052, "symmetry": "Ag", "relative_intensity": null, "raman_active": true, "kinetic_energy": "C 61%, H 35%", "motion": "bends C₄H₄O₄ groups"}, {"frequency_cm-1": 1121, "symmetry": "Ag", "relative_intensity": null, "raman_active": true, "kinetic_energy": "C 68%, H 29%", "motion": "stretches C–C"}, {"frequency_cm-1": 1204, "symmetry": "Au", "relative_intensity": 0, "raman_active": false, "kinetic_energy": "H 80%, C 19%", "motion": "bends C₄H₄O₄ groups"}, {"frequency_cm-1": 1238, "symmetry": "Au", "relative_intensity": 9, "raman_active": false, "kinetic_energy": "H 63%, C 25%", "motion": "bends C₄H₄O₄ groups"}, {"frequency_cm-1": 1320, "symmetry": "Ag", "relative_intensity": null, "raman_active": true, "kinetic_energy": "H 90%", "motion": "bends C₄H₄O₄ groups"}, {"frequency_cm-1": 1338, "symmetry": "Ag", "relative_intensity": null, "raman_active": true, "kinetic_energy": "C 44%, H 36%, O 20%"}, {"frequency_cm-1": 1399, "symmetry": "Au", "relative_intensity": 25, "raman_active": false, "kinetic_energy": "C 66%, O 22%", "motion": "stretches C–O"}, {"frequency_cm-1": 1424, "symmetry": "Ag", "relative_intensity": null, "raman_active": true, "kinetic_energy": "H 59%, C 31%", "motion": "bends C₄H₄O₄ groups"}, {"frequency_cm-1": 1447, "symmetry": "Au", "relative_intensity": 4, "raman_active": false, "kinetic_energy": "H 90%", "motion": "bends C₄H₄O₄ groups"}, {"frequency_cm-1": 1461, "symmetry": "Ag", "relative_intensity": null, "raman_active": true, "kinetic_energy": "H 52%, C 41%"}, {"frequency_cm-1": 1566, "symmetry": "Au", "relative_intensity": 59, "raman_active": false, "kinetic_energy": "C 66%, O 30%", "motion": "stretches C–O antisymmetrically"}, {"frequency_cm-1": 1595, "symmetry": "Ag", "relative_intensity": null, "raman_active": true, "kinetic_energy": "C 59%, O 24%, H 17%", "motion": "stretches C–O antisymmetrically"}, {"frequency_cm-1": 1643, "symmetry": "Au", "relative_intensity": 9, "raman_active": false, "kinetic_energy": "H 92%", "motion": "bends H₂O groups"}, {"frequency_cm-1": 1698, "symmetry": "Au", "relative_intensity": 11, "raman_active": false, "kinetic_energy": "H 93%", "motion": "bends H₂O groups"}, {"frequency_cm-1": 1710, "symmetry": "Ag", "relative_intensity": null, "raman_active": true, "kinetic_energy": "H 81%", "motion": "bends H₂O groups"}, {"frequency_cm-1": 1740, "symmetry": "Ag", "relative_intensity": null, "raman_active": true, "kinetic_energy": "H 92%", "motion": "bends H₂O groups"}, {"frequency_cm-1": 3012, "symmetry": "Ag", "relative_intensity": null, "raman_active": true, "kinetic_energy": "H 94%", "motion": "stretches C–H symmetrically"}, {"frequency_cm-1": 3024, "symmetry": "Au", "relative_intensity": 0, "raman_active": false, "kinetic_energy": "H 95%", "motion": "stretches C–H symmetrically"}, {"frequency_cm-1": 3052, "symmetry": "Ag", "relative_intensity": null, "raman_active": true, "kinetic_energy": "H 91%", "motion": "stretches C–H antisymmetrically"}, {"frequency_cm-1": 3070, "symmetry": "Au", "relative_intensity": 0, "raman_active": false, "kinetic_energy": "H 91%", "motion": "stretches C–H antisymmetrically"}, {"frequency_cm-1": 3230, "symmetry": "Ag", "relative_intensity": null, "raman_active": true, "kinetic_energy": "H 93%", "motion": "stretches O–H"}, {"frequency_cm-1": 3254, "symmetry": "Au", "relative_intensity": 73, "raman_active": false, "kinetic_energy": "H 94%", "motion": "stretches O–H"}, {"frequency_cm-1": 3320, "symmetry": "Ag", "relative_intensity": null, "raman_active": true, "kinetic_energy": "H 93%", "motion": "stretches O–H"}, {"frequency_cm-1": 3331, "symmetry": "Au", "relative_intensity": 93, "raman_active": false, "kinetic_energy": "H 95%", "motion": "stretches O–H"}, {"frequency_cm-1": 3412, "symmetry": "Ag", "relative_intensity": null, "raman_active": true, "kinetic_energy": "H 95%", "motion": "stretches O–H"}, {"frequency_cm-1": 3427, "symmetry": "Au", "relative_intensity": 100, "raman_active": false, "kinetic_energy": "H 94%", "motion": "stretches O–H"}, {"frequency_cm-1": 3465, "symmetry": "Ag", "relative_intensity": null, "raman_active": true, "kinetic_energy": "H 95%", "motion": "stretches O–H"}, {"frequency_cm-1": 3477, "symmetry": "Au", "relative_intensity": 38, "raman_active": false, "kinetic_energy": "H 94%", "motion": "stretches O–H"}]}, "structure": {"cell": {"a": 5.212, "b": 5.298, "c": 7.781, "alpha": 84.19, "beta": 76.22, "gamma": 78.66}, "sites": [["Mn", "1a", 0, 0, 0], ["H", "2i", 0.1312, 0.3205, 0.3484], ["H", "2i", 0.1525, 0.4389, 0.6504], ["H", "2i", 0.2019, 0.4496, 0.058], ["H", "2i", 0.2725, 0.8396, 0.6414], ["H", "2i", 0.4299, 0.259, 0.9465], ["H", "2i", 0.442, 0.9974, 0.7102], ["C", "2i", 0.0309, 0.5083, 0.4002], ["C", "2i", 0.2109, 0.6978, 0.3154], ["O", "2i", 0.2351, 0.2872, -0.0006], ["O", "2i", 0.2515, 0.7276, 0.1452], ["O", "2i", 0.3006, 0.8919, 0.7518], ["O", "2i", 0.3162, 0.8138, 0.4039]], "relaxed_in": "r²SCAN+U+rVV10 (U = 1.7 eV on Mn)", "starting_structure": "a measured one from the Crystallography Open Database"}, "ground_state": {"method": "r²SCAN+U+rVV10", "program": "dft", "energy_above_hull_meV_per_atom": 51, "magnetic_order": "ferromagnetic", "kind_of_order_is_decided_in_this_method": false}, "notes_on_the_results": {"notes": ["The second strongest line, at 3331 cm⁻¹, is 93% as strong as the strongest, so a small error could make them change places.", "The Born charges, as means over directions and each element's atoms, are 2.36 for Mn, 0.45 for H, 0.82 for C and −1.37 for O. A line's dipole needn't follow from the mean Born charges, since their principal values run from −0.01 to 1.42 for H, from −0.51 to 3.08 for C and from −2.62 to −0.53 for O.", "The remaining notes are on the crystal's structure and ground state.", "Its volume ends 5% smaller than in the measured structure from which it began. The calculation leaves out thermal and zero-point expansion.", "The magnetic order is undecided, since the lowest states are too close to rank with confidence."]}, "run_times": {"this_property": ["r²SCAN+U+rVV10 finite-difference Γ-point phonons with their ground state (25 atoms, 60 k-points, spin-polarised): 7.2 min on 16 vCPUs (AMD EPYC).", "r²SCAN+U+rVV10 single point with Berry-phase polarisation, 76 runs (25 atoms, 75 k-points, spin-polarised): 9 to 18 s each on 16 vCPUs (AMD EPYC), summing to 16 min.", "HSE06 single point (25 atoms, 18 k-points, spin-polarised): 21 s on 16 vCPUs (AMD EPYC).", "HSE06 DFPT permittivity and Born charges with their ground state (25 atoms, 18 k-points, further k-points of its own for the field's response, spin-polarised): 3.2 min on 16 vCPUs (AMD EPYC).", "Together these used 7.3 vCPU-hours."]}}